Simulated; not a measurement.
{"formula": "TaOBrCl2", "space_group": "C2/m", "property": "refractive index and optical absorption", "method": {"name": "r²SCAN+rVV10 by independent particles, moved to HSE06's gap, without excitons, local fields, phonons or spin–orbit coupling", "program": "dft", "known_error": "In our tests on 54 crystals with direct gaps over 1.2 eV, it missed the refractive index measured below the gap by 3% on average, while Abbe numbers were about a quarter too high, and absorption near the edge was often only half the measured."}, "notes": ["Local fields would lower the index and the absorption most for light polarised perpendicular to its chains.", "The onsets share the error of HSE06's gap. In our tests on 25 oxides of early transition metals to which it gave 2 to 4 eV, HSE06 missed the measured gap, mostly an edge of absorption, by 0.4 eV on average, and was usually too wide.", "The remaining notes are on the crystal's structure and ground state.", "The gap of a halide in r²SCAN+rVV10 is typically 25 to 35% too narrow, by our tests."], "caution": "Some of these results are doubtful; see the notes after them.", "values": {"refractive_index_at_long_wavelengths": 2.1, "electronic_permittivity": 4.41, "refractive_index_at_589_nm": 2.2, "refractive_index_at_589_nm_by_polarisation": {"at 19° from c": 2.12, "along b": 2.16, "at 12° from a": 2.3}, "birefringence_at_long_wavelengths": 0.134, "birefringence_at_589_nm": 0.179, "abbe_number": 15, "onset_of_direct_absorption_at_1_per_μm_eV": 3.79, "onset_above_band_gap_eV": 0.0, "onset_of_direct_absorption_at_10_per_μm_eV": 3.97, "direct_absorption_at_589_nm_per_μm": 0, "efficiency_of_an_ideal_solar_cell_0.5_μm_thick_by_direct_absorption_percent": 0.3}, "structure": {"cell": {"a": 12.993, "b": 3.799, "c": 11.258, "beta": 121.16}, "sites": [["Ta", "4i", 0.127, 0, 0.1947], ["O", "4i", 0.3869, 0, 0.8275], ["Br", "4i", 0.3438, 0, 0.3011], ["Cl", "4i", 0.1022, 0, 0.9549], ["Cl", "4i", 0.1135, 0, 0.3884]], "relaxed_in": "r²SCAN+rVV10", "starting_structure": "a calculated one from the Open Quantum Materials Database"}, "ground_state": {"method": "r²SCAN+rVV10", "program": "dft", "energy_above_hull_meV_per_atom": 0, "magnetic_order": "none"}, "notes_on_the_results": {"notes": ["Every transition is moved up by 0.72 eV, which makes the least direct gap 3.79 eV, as in HSE06. That is also its band gap.", "The transition across r²SCAN+rVV10's least direct gap, at Γ, is weak: its Kane energy 2|p|²/m is 0.74 eV, as a mean over polarisations. The first transition at that point whose mean Kane energy is 1 eV or more lies 0.37 eV higher.", "Some polarisation reaches 1 per μm at 3.79 eV, and at 3.92 eV all of them do, a spread of 0.13 eV. The first polarisation lies at 46° from a and the last at 8° from c, 83° apart.", "Up to 11 eV, the mean ε₂, smoothed by 0.1 eV, has peaks of 6.7 at 4.5 eV, 5.5 at 5.3 eV, 3.3 at 6.7 eV and 3.8 at 7.9 eV.", "Spin–orbit coupling, which is left out, narrows the least direct gap by 0.09 eV, and may move the onsets by as much."]}, "run_times": {"this_property": ["HSE06 single point with band energies (10 atoms, 30 k-points, bands at 5 k-points): 11 s on 16 vCPUs (AMD EPYC).", "r²SCAN+rVV10 single point with independent-particle optics (10 atoms, 80 k-points, 40-point k-mesh for the optics, 95 bands, k·p interpolation between the k-points): 81 s on 4 vCPUs (Intel Xeon).", "r²SCAN+rVV10 single point with independent-particle optics (10 atoms, 80 k-points, 1 k-point for the optics, 31 empty bands): 22 s on 4 vCPUs (AMD EPYC).", "Together these used 9.8 vCPU-minutes."]}}